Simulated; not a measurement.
{"title": "A matched pair for the selective deposition of Si: Si₂H₆, with no inhibitor, on H-terminated Si and on SiO₂", "precursor": "Si₂H₆ [disilane]", "series": ["Selective deposition: Si₂H₆ [disilane], with no inhibitor, on two surfaces. The first is each member in turn, and the second is amorphous SiO₂ with 4.1 OH per nm²", "Selective deposition: each precursor, with no inhibitor, on two surfaces. The first is Si(100)-(2×1), with one H on each dimer atom, and the second is amorphous SiO₂ with 4.1 OH per nm²"], "method": "Plane-wave PAW DFT, on periodic slabs. Learned potentials quenched any glass and proposed the poses and paths, and r²SCAN+rVV10 refined the lowest, so it gives the structures, bond lengths and charges. The other functionals' energies are single points on those structures, with hybrids only where the slab has a gap. A lower pose or path may exist, and only a few sorts of first reaction were searched.", "known_errors": "Such calculations failed our test of whether they predict a measured selectivity. A kinetic rule, which we fixed beforehand, turned their energies into a call of growth on one surface, on the other, or with no selectivity. It was right for 22 of 50 published cases (44%), where always saying “no selectivity” is right for 25. Of the 25 selective cases it got 6 and had 3 backwards, and it called 9 of the other 25 selective. Where all the functionals agreed it was right for 19 of 38. On 24 further cases it got 11, as does that same guess. This tests the slabs, the energies and that rule together, and says nothing of any one energy's accuracy. The simpler comparisons of rates that are given here weren't tested themselves, and neither they nor the methods' agreement should be read as a forecast of whether or where a film grows. Each surface is one small, ideal patch, which is taken to stay as it is. A rate is that of the most reactive site that was found, however scarce, so a face with few such sites can seem as reactive as one with many. Steps, grain boundaries, dirt, later reactions, the precursor's decomposition in the gas and the growth of nuclei are left out, so a ratio of first steps' rates isn't a film's selectivity. This method's transition states missed our check against measurements: r²SCAN+rVV10 put 18 of 19, mostly of small molecules on silicon and metals, lower against the gas than experiments do, and was off by 0.38 eV on average (76% of their mean size, or 3.7 decades in a rate at 250 °C), and rev-vdW-DF2 by 0.30 eV (59%). A second check judged r²SCAN+rVV10's mean errors by pass marks that we fixed beforehand. Its measurements are mostly of small molecules, and its desorptions mostly of weakly bound ones, near 200 K. The 55 free-energy barriers to desorption from metals were 22% off, mostly too high, which passes, but is no better than guessing one value for all (rev-vdW-DF2 was 30% off, mostly too low, and misses). Without Au and Ag r²SCAN+rVV10's error is 32%, which would miss. The 31 on bare oxides and graphite were 18% off, which passes (rev-vdW-DF2 was 29% off, and misses). The 20 prefactors of desorption were 1.5 decades off, mostly too high, which only just passes, but is no better than guessing one value for all. The 16 free-energy barriers to a first reaction on metals were 26% off, mostly too low, which misses (rev-vdW-DF2 was 26% off, mostly too low, and misses). The 14 free-energy barriers to a layer's decomposition on metals were 51% off, mostly too high, which misses, and is no better than guessing one value for all (rev-vdW-DF2 was 50% off, and misses). The worst was four times too high, in a perfect layer that left its fragments no free site, and 3 more layers gave no value. The 10 chances that a precursor reacts at a collision were 4.2 decades off, too high in 8, which misses, and is no better than guessing one value for all (rev-vdW-DF2 was 4.0 decades off, too high in 8, and misses). About half of those references are our estimates from the dose that saturates a face, whereas the calculation is for its best site. The 12 chances that H₂ or CH₄ reacts at a collision with a metal were 1.6 decades off, too high in 12, which passes (rev-vdW-DF2 was 1.0 decades off, too high in 10, and passes). The 43 full layers' densities were 27% off, which misses. On metals the outcome was right for 42 of 43 molecules that react on heating, and 18 of 27 that leave whole, which misses. Another 5 of its slowest cases hadn't ended. No rate was checked for a precursor of Mo, Ru or Hf, on a native oxide, or for any precursor on a layer. Our H-terminated Si(100) is taken to keep all its H, but a dimer's loss of H₂ costs only 2.2 eV on average in r²SCAN+rVV10. So a hot face has some bare dimers, whose reactions are left out, and can outweigh those that are given. The SiO₂ slab isn't in its lowest form. The values here count from the slab as it was prepared, unless they say otherwise.", "definitions": "Energies are electronic ones, in eV, with no zero-point term. A binding energy, a top and a reaction energy count from the surface and the molecule apart, and are negative where they lie lower. A reaction's top is its highest saddle, or what stands in for one, and its products may lie higher still. Its barrier is that top above the whole molecule's bound state, as it's given. No barrier was searched between that state and the gas or a path's start, so the desorption barrier is taken as the binding's size. A reaction's values are those of the site where its path was followed, and its product may lie lower at another. A table of the fastest reaction's rates takes each method's own fastest at each temperature. A star marks what is bound to the surface, and ·H a molecule or ligand that has taken up a hydrogen.", "rates": {"about": "Rates are by transition-state theory, from each named method's energies on r²SCAN+rVV10's structures, with a value for each temperature. The spread is the range of the methods' logarithms. rev-vdW-DF2 and optB88-vdW are close kin, so their agreement shows little. Gases are ideal, with their translation, rigid rotation, symmetry number and spin. Calculated vibrations are r²SCAN+rVV10's harmonic ones, of the whole molecule and of the surface's light atoms that it engages. A small imaginary one counts as real, and any under 50 cm⁻¹ is raised to that. Estimated vibrations come from a rule of ours, which turns a gas's rigid motions into soft vibrations and is fitted to calculated ones, so their prefactors are only typical ones. On 919 calculated states, most of them outside that fit, it misses the free energy's thermal part by 12% on average (about 13-fold in a rate at 280 °C), and by far more with bulky ligands, so it's shifted to match a like calculated state where there is one. Every site is taken to cover 0.2 nm², to match the calculated one, to ignore its neighbours and to trap each molecule that strikes it while it's empty. Desorption follows from that by detailed balance. “At once” marks a constant over kT/h, about 10¹³ s⁻¹, where this theory fails and no spread is given. A reaction's rate is how fast an unreacted site is converted for good, if that were its only reaction. A product can fall back until its by-product leaves, or until a further step uses it up, which is assumed to take a second. Only the time that a site spends unreacted is counted, so a rate can exceed that step's. The rate includes the wait for a molecule, so it can't exceed the collisions, and methods that all reach that limit may still differ on the barrier. Tunnelling, other conformers and a weakly bound molecule's free gliding are left out, so the spread isn't the whole error. These are single steps on an ideal face, and not rates of growth.", "celsius": [400, 500, 600], "pressures_Pa": {"precursor": 10}}, "surfaces": {"H-terminated Si": {"is": "Si(100)-(2×1), with one H on each dimer atom", "note": "This is the flat monohydride, whereas a wafer that was last cleaned in HF is rougher and richer in H.", "slab's_band_edges_from_the_vacuum_eV": {"r²SCAN+rVV10": {"highest_filled": -5.24, "lowest_empty": -3.56}, "HSE06-D3(BJ)": {"highest_filled": -5.49, "lowest_empty": -3.37}}}, "SiO₂": {"is": "amorphous SiO₂ with 4.1 OH per nm²", "note": "This is one patch of 1.5 nm² of one glass, whose sites differ from each other and from other patches'. It has strained small rings, and hollows about 5 Å deep.", "slab's_band_edges_from_the_vacuum_eV": {"r²SCAN+rVV10": {"highest_filled": -8.15, "lowest_empty": -1.93}, "HSE06-D3(BJ)": {"highest_filled": -9.09, "lowest_empty": -1.75}}}}, "precursor_on_the_clean_surfaces": {"H-terminated Si": {"cell": "1.18 nm², 80 atoms before the gas, 2×2 k-points and 510 eV", "whole_molecule": {"held_by": "no bond or hydrogen bond, going by distances", "shortest_distances_Å": {"its Si to the face's H": 2.81}, "binding_energy_eV": {"r²SCAN+rVV10": -0.34, "rev-vdW-DF2": -0.36, "optB88-vdW": -0.46, "HSE06-D3(BJ)": -0.53, "ωB97M-V": -0.5, "spread": "0.19 eV (56%)"}, "vibrations": "calculated", "desorption": {"log10_rate_constant_per_second": {"r²SCAN+rVV10": ["at once", "at once", "at once"], "rev-vdW-DF2": ["at once", "at once", "at once"], "optB88-vdW": [12.9, "at once", "at once"], "HSE06-D3(BJ)": [12.4, 12.8, 13.0], "ωB97M-V": [12.7, 13.0, 13.2]}}}, "fastest_reaction_by_r²SCAN+rVV10_at_500_C": {"equation": "Si–H* + Si₂H₆ → Si–SiH₃* + SiH₄ (one of its paths)", "sort": "a swap of its SiH₃ for the hydrogen of the face's Si–H", "lengths_at_its_top_Å": {"Si–H, parting": 1.85, "Si–Si, forming": 2.46, "Si–H, forming": 1.84}, "barrier_eV": {"r²SCAN+rVV10": 2.17, "rev-vdW-DF2": 2.13, "optB88-vdW": 2.27, "HSE06-D3(BJ)": 2.24, "ωB97M-V": 2.63, "spread": "0.50 eV (23%)"}, "top_eV": {"r²SCAN+rVV10": 1.83, "rev-vdW-DF2": 1.78, "optB88-vdW": 1.81, "HSE06-D3(BJ)": 1.7, "ωB97M-V": 2.14, "spread": "0.44 eV (24%)"}, "reaction_energy_with_the_by_product_in_the_gas_eV": {"r²SCAN+rVV10": -0.29, "rev-vdW-DF2": -0.32, "optB88-vdW": -0.36, "HSE06-D3(BJ)": -0.39, "ωB97M-V": -0.33, "spread": "0.10 eV (34%)"}, "desorption_barrier_of_the_by_product_eV": {"r²SCAN+rVV10": 0.16, "rev-vdW-DF2": 0.15, "optB88-vdW": 0.21, "HSE06-D3(BJ)": 0.23, "ωB97M-V": 0.22, "spread": "0.08 eV (50%)"}, "vibrations": "calculated", "log10_prefactor_per_second_at_500_C": 12.5}, "log10_rate_of_the_fastest_reaction_per_site_per_second": {"r²SCAN+rVV10": [-12.8, -11.0, -9.6], "rev-vdW-DF2": [-12.3, -10.5, -9.3], "optB88-vdW": [-11.8, -10.0, -9.1], "HSE06-D3(BJ)": [-11.8, -10.0, -8.8], "ωB97M-V": [-13.3, -11.3, -9.9], "spread": [1.5, 1.3, 1.1]}, "other_reactions": [{"equation": "Si–H* + Si₂H₆ → Si–SiH₃* + SiH₄ (one of its paths)", "r²SCAN+rVV10": {"top_eV": 1.83, "reaction_energy_with_the_by_product_in_the_gas_eV": -0.29}}, {"equation": "Si₂H₆ → SiH₂(SiH₃)* + H*, opening one of the face's Si–Si bonds", "r²SCAN+rVV10": {"top_eV": 1.95, "reaction_energy_eV": -0.37}}]}, "SiO₂": {"cell": "1.45 nm², 101 atoms before the gas, 1×1 k-points and 540 eV", "whole_molecule": {"held_by": "1 dihydrogen bond between its H and the face's H", "shortest_distances_Å": {"its H to the face's H": 1.79}, "binding_energy_eV": {"r²SCAN+rVV10": -0.51, "rev-vdW-DF2": -0.51, "optB88-vdW": -0.71, "HSE06-D3(BJ)": -0.66, "ωB97M-V": -0.56, "spread": "0.20 eV (39%)"}, "vibrations": "calculated", "desorption": {"log10_prefactor_per_second_at_500_C": 14.9, "log10_rate_constant_per_second": {"r²SCAN+rVV10": [12.4, 12.7, 13.0], "rev-vdW-DF2": [12.3, 12.7, 12.9], "optB88-vdW": [10.9, 11.4, 11.8], "HSE06-D3(BJ)": [11.2, 11.7, 12.1], "ωB97M-V": [12.0, 12.4, 12.7], "spread": [1.5, 1.3, 1.2]}}}, "fastest_reaction_by_r²SCAN+rVV10_at_500_C": {"equation": "O–H* + Si₂H₆ → O–SiH₂(SiH₃)* + H₂", "sort": "exchange of its H with the face's O–H", "lengths_at_its_top_Å": {"O–H, parting": 1.17, "Si–H, parting": 1.73, "H–H, forming": 1.04, "Si–O, forming": 1.82}, "barrier_eV": {"r²SCAN+rVV10": 1.56, "rev-vdW-DF2": 1.55, "optB88-vdW": 1.6, "HSE06-D3(BJ)": 1.67, "ωB97M-V": 1.83, "spread": "0.28 eV (18%)"}, "top_eV": {"r²SCAN+rVV10": 1.05, "rev-vdW-DF2": 1.04, "optB88-vdW": 0.9, "HSE06-D3(BJ)": 1.01, "ωB97M-V": 1.27, "spread": "0.37 eV (35%)"}, "reaction_energy_with_the_by_product_in_the_gas_eV": {"r²SCAN+rVV10": -0.98, "rev-vdW-DF2": -0.98, "optB88-vdW": -1.22, "HSE06-D3(BJ)": -1.02, "ωB97M-V": -1.03, "spread": "0.24 eV (24%)"}, "desorption_barrier_of_the_by_product_eV": {"r²SCAN+rVV10": 0.04, "rev-vdW-DF2": 0.04, "optB88-vdW": 0.06, "HSE06-D3(BJ)": 0.06, "ωB97M-V": 0.05, "spread": "0.02 eV"}, "vibrations": "calculated", "log10_prefactor_per_second_at_500_C": 10.6}, "log10_rate_of_the_fastest_reaction_per_site_per_second": {"r²SCAN+rVV10": [-7.7, -6.7, -5.9], "rev-vdW-DF2": [-7.6, -6.6, -5.9], "optB88-vdW": [-6.5, -5.7, -5.0], "HSE06-D3(BJ)": [-7.4, -6.4, -5.7], "ωB97M-V": [-9.3, -8.1, -7.2], "spread": [2.8, 2.4, 2.2]}, "other_reactions": [{"equation": "O–H* + Si₂H₆ → O–SiH₃* + SiH₄", "doubts": ["Some of these results are doubtful; see the notes after them."], "r²SCAN+rVV10": {"top_eV": 1.33, "reaction_energy_with_the_by_product_in_the_gas_eV": -1.11}, "notes_on_the_results": {"doubts": ["Its saddle is DFT's version of a proposed path's top, and wasn't joined to the reactants and the product, so a higher one may lie on the way."]}}]}}, "comparison": {"about": "These are calculated steps on ideal slabs, and no forecast of whether or where a film grows, even where the methods agree. A rule that we built on such steps called 22 of 50 published cases of selective deposition rightly (44%), where always saying “no selectivity” gets 25. What follows comes from the same states as the rates above. The precursor's uptake is how often an empty site gains it for at least a second. Where the bound molecule stays that long, every collision is assumed to count, less any that a calculated saddle before that state turns back. Otherwise it's the collisions times the chance of its likeliest reaction that leaves its central atom there. It has a range where a product can fall back or carry that atom off, or where the whole molecule, if it ignored its neighbours, would fill most sites but leaves within a second, as the further step that uses that state up takes a second or no time. Where r²SCAN+rVV10 has a by-product leave within that second, its calculated exit is the further step, and gives no range.", "log10_of_the_precursor's_uptake_on_H-terminated Si_over_that_on_SiO₂": {"r²SCAN+rVV10": [-5.2, -4.3, -3.6], "rev-vdW-DF2": [-4.7, -3.9, -3.4], "optB88-vdW": [-5.3, -4.4, -4.1], "HSE06-D3(BJ)": [-4.4, -3.6, -3.1], "ωB97M-V": [-4.0, -3.2, -2.7], "spread": [1.3, 1.2, 1.4]}, "at_500_C": "By r²SCAN+rVV10, on H-terminated Si the precursor is taken up by reacting (Si–H* + Si₂H₆ → Si–SiH₃* + SiH₄ (one of its paths)), at under 10^-10 s⁻¹. On H-terminated Si every H is taken to stay, but some may leave as H₂ at this temperature, and the uptake at the freed atoms, which is left out, could be far faster and so overturn any lead of the other face's. On SiO₂ the precursor is taken up by reacting (O–H* + Si₂H₆ → O–SiH₂(SiH₃)* + H₂), at about 10^-7 s⁻¹. Its calculated uptake is at least tenfold faster on SiO₂ by all 5 methods. It's under 10^-4 s⁻¹ on both by all 5 methods."}, "run_times": {"about": "Measured hours of all the calculations that this pair draws on, most of which other records share. A card is a GPU.", "programs": ["dft", "dft", "PET-MAD-S 1.6.0", "simple-dftd3 1.7"], "r²SCAN+rVV10": {"core_hours": 206.27}, "rev-vdW-DF2": {"core_hours": 4.16}, "optB88-vdW": {"core_hours": 5.88}, "HSE06-D3(BJ)": {"core_hours": 22.78, "card_hours": 0.01}, "ωB97M-V": {"core_hours": 87.08, "card_hours": 0.02}, "searches, and other runs": {"core_hours": 131.33, "card_hours": 0.18}}}